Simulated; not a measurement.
{"formula": "Ag2Ni(BO3)2", "space_group": "C2/m", "property": "altermagnetism and spin splitting", "method": {"name": "r²SCAN+U (U = 2.4 eV on Ni)", "program": "dft", "known_error": "Its classing of a given order agreed with a second analysis for all 137 antiferromagnets in our tests, so it is as sure as the calculated order and structure."}, "notes": ["The remaining notes are on the crystal's structure and ground state.", "In our tests on oxides of divalent Mn or Ni, the gap in r²SCAN with a U was mostly too narrow, by up to 1.8 eV.", "r²SCAN+U can choose the wrong magnetic order, or give one to a crystal that really has none."], "values": {"is_altermagnet": false, "largest_spin_moment_within_a_sphere_μB": 1.78}, "structure": {"cell": {"a": 8.589, "b": 5.08, "c": 6.161, "beta": 119.29}, "sites": [["Ag", "4i", 0.2089, 0, 0.6752], ["Ni", "2a", 0, 0, 0], ["B", "4i", 0.4414, 0, 0.2281], ["O", "4i", 0.2686, 0, 0.1645], ["O", "8j", 0.0348, 0.2693, 0.2668]], "relaxed_in": "r²SCAN+U (U = 2.4 eV on Ni)", "starting_structure": "a calculated one from the Open Quantum Materials Database"}, "ground_state": {"method": "r²SCAN+U", "program": "dft", "energy_above_hull_meV_per_atom": 143, "magnetic_order": "antiferromagnetic"}, "notes_on_the_results": {"notes": ["In the calculated order, spins are parallel out to 5.08 Å, and opposed in all of the Ni–Ni pairs at 6.08 Å and in all at 6.16 Å. The real crystal's pattern can be another.", "It isn't an altermagnet, since a translation takes one spin's atoms to the other's, which makes the two spins' bands the same at every k-point. None of the orders that were searched is one."]}}